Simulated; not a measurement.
{"formula": "C9H12N4O", "space_group": "P2_1", "property": "spin–orbit splittings at the band edges", "method": {"name": "r²SCAN with spin–orbit coupling", "program": "dft", "known_error": "In our tests on 11 semiconductors with no atom heavier than tellurium, r²SCAN's split-off energies were typically 5% under the measured ones (in Carrier and Wei, arXiv:cond-mat/0403409), while its gaps are usually too narrow, and its spin splittings have had only one test against measurement (Sakano et al., arXiv:1205.3005)."}, "notes": ["The bands, and so the gap, were made self-consistent with spin–orbit coupling, with no atom moved.", "Coordinates of k are in the reciprocal axes of the conventional cell.", "The remaining notes are on the crystal's structure and ground state.", "In a crystal of molecules, the gap in r²SCAN+rVV10 was typically 35 to 45% narrower than by G₀W₀ in our tests."], "structure": {"cell": {"a": 9.231, "b": 4.753, "c": 10.771, "beta": 105.42}, "sites": [["C", "2a", 0.005, 0, 0.3237], ["C", "2a", 0.1286, 0.8539, 0.7454], ["C", "2a", 0.1543, 0.9983, 0.1577], ["C", "2a", 0.2701, 0.3653, 0.0471], ["C", "2a", 0.2744, 0.2108, 0.158], ["C", "2a", 0.3755, 0.573, 0.0457], ["C", "2a", 0.3898, 0.2623, 0.2704], ["C", "2a", 0.4876, 0.627, 0.158], ["C", "2a", 0.4955, 0.473, 0.2688], ["H", "2a", 0.0596, 0.8186, 0.3763], ["H", "2a", 0.0942, 0.9441, 0.059], ["H", "2a", 0.1807, 0.3204, 0.961], ["H", "2a", 0.2125, 1.0164, 0.7561], ["H", "2a", 0.1983, 0.8034, 0.2075], ["H", "2a", 0.2166, 0.5956, 0.5386], ["H", "2a", 0.2946, 0.4055, 0.4526], ["H", "2a", 0.3451, 0.9337, 0.3807], ["H", "2a", 0.3699, 0.6949, 0.9596], ["H", "2a", 0.4169, 0.0147, 0.6435], ["H", "2a", 0.4315, 0.2931, 0.841], ["H", "2a", 0.5042, 0.1135, 0.4431], ["O", "2a", 0.2728, 0.5996, 0.4725], ["N", "2a", 0.0401, 0.835, 0.8233], ["N", "2a", 0.0444, 0.1059, 0.2223], ["N", "2a", 0.1056, 0.6524, 0.6529], ["N", "2a", 0.3968, 0.1236, 0.3858]], "relaxed_in": "r²SCAN+rVV10", "starting_structure": "a measured one from the Crystallography Open Database"}, "values": {"r²SCAN_gap_without_the_coupling_eV": 3.73, "r²SCAN_gap_with_the_coupling_eV": 3.73, "valence_top_at": "near k = (0.33, 0.5, 0)", "conduction_bottom_at": "near k = (0.42, 0.42, 0.33)", "valence_spin_splitting_meV": 0, "conduction_spin_splitting_meV": 0}, "ground_state": {"method": "r²SCAN+rVV10", "program": "dft", "energy_above_hull_meV_per_atom": 177, "magnetic_order": "none"}, "notes_on_the_results": {"notes": ["Without the coupling, neither edge is a threefold level that lies clear of the other bands, so no split-off energy is given.", "Spins at the valence edge: the band's two branches lie within 1 meV of each other. At the zone-boundary point k = (0.5, 0.5, 0) the level is fourfold, or nearly, so no one linear coefficient describes it.", "Spins at the conduction edge: the band's two branches lie within 1 meV of each other. The edge lies 0.170 Å⁻¹ from the zone-boundary point k = (0.5, 0.5, −0.5), where time reversal makes them meet, and 23 meV lower than the band there. That is more than the splitting, so the edge has been moved by something else, and no linear coefficient describes it.", "The remaining notes are on the crystal's structure and ground state.", "Its volume ends 5% smaller than in the measured structure from which it began. The calculation leaves out thermal and zero-point expansion."]}, "run_times": {"this_property": ["r²SCAN single point, 2 runs (52 atoms): 10 s (24 k-points) and 13 s (90 k-points) on 16 vCPUs.", "r²SCAN single point with band energies, 4 runs (52 atoms, 24 k-points): from 21 s (bands at 15 k-points) to 38 s (bands at 74 k-points) on 16 vCPUs (Intel Xeon), summing to 1.8 min.", "r²SCAN+SOC single point with band energies (52 atoms, 24 k-points, with a search for the band edges over many further k-points): 2.1 min on 16 vCPUs (Intel Xeon).", "Together these used 69 vCPU-minutes."]}}